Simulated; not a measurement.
{"property": "core-level binding energies and their shifts (XPS)", "molecule": "Co(CO)3(NO)", "molecule_name": "tricarbonyl(nitrosyl)cobalt", "structure_from": "One conformer of a single free molecule, which r²SCAN+rVV10 in our DFT code relaxed from the learned potential OrbMol's. Some such vapours are largely dimers, and some of these compounds may never have been made.", "series": ["Core levels of compounds of Co, as free molecules, changing the ligands"], "definition": "A binding energy is the energy that takes one electron out of that atom's core shell, with the other electrons relaxed and the nuclei held, as in the main line of an X-ray photoelectron spectrum (XPS). It counts from the vacuum level. A shift is this line less the other, so that a positive one is a higher binding energy. Its initial-state part is the change in the depth of the shell's Kohn–Sham level without a hole, and its final-state part is the rest, which is negative where the hole is better screened. Satellites, multiplets and vibrations are left out.", "method": "Plane-wave PAW DFT in VASP 6.6.1, in r²SCAN, HSE06, RPBE and PBEsol, all on that one structure, with a cutoff of 450 eV, real-space projectors, Gaussian smearing of 0.05 eV and a cube 15 Å wide, with the Coulomb kernel cut off. The PAW files are Co, C, O and N_GW. Each energy is the difference of two self-consistent total energies, with and without the hole (ΔSCF). The hole is spherical and has no spin, and the rest of the core is frozen. The runs have no spin. The electron leaves the molecule. With a hole the bands' fillings are held, with few or no empty bands, so VASP's warnings of too few bands and of their order are expected. The energy is minimised until a step gains under 3 meV, or for at most 40 steps (twice, if those still gain over 30), in PBEsol from the ground state's orbitals, and then in each other functional from the last one's. That aims at the state which grows out of the ground state, though where the hole pulls an empty level down, electrons can drift into it. Charges are Bader's, from critic2, and count the hole's own. They're only a rough guide to a shift, since a hole makes its atom's basin swell, and the border between two atoms of one element moves easily.", "scale": "The calculation gives only differences, so each functional is made to match one measured line of each element, which no shift depends on: Co 2p3/2 at 778.06 eV from the Fermi level in CoTe₂ (as given by Shelke et al., 2025), with HSE06 made to match r²SCAN on CoCp(CO)2 gas instead; C 1s at 290.84 eV in CH4 gas (as given by Wang and Chong, 2025); O 1s at 539.9 eV in H2O gas (as given by Ozaki et al., 2016); N 1s at 405.52 eV in NH3 gas (as given by Jana and Herbert, 2023). ", "known_errors": "Our lab check was on free molecules. r²SCAN missed 90 measured shifts between two gases or two atoms of one by 0.14 eV on average, or 7% of their mean size (HSE06 by 0.16 eV, RPBE by 0.21 eV and PBEsol by 0.17 eV), and by 0.8 at most, and had the right sign in 86 of the 86 of 0.2 eV or more. That met our own marks. A transition metal's own line in a compound is less sure: r²SCAN missed 6 measured shifts of Ti, Cr, Fe and Co between gases by 0.45 eV on average, or 18% (HSE06 by 0.30 eV). The scale of Co is set in a metallic crystal, and carries over to other materials less well. On such scales r²SCAN's binding energies of gases were off from measurements by -0.1 to +0.1 eV for Sn, -1.2 to -0.3 eV for Ti, -1.1 to -0.3 eV for Cr, +0.3 to +0.4 eV for Fe and +0.2 to +0.9 eV for Co (at most 0.3%), and no other element was tested. A distance between such a line and another element's has that error too, and shifts between like compounds should be surer. On the molecules by which we chose the PAW files, r²SCAN's shifts differed on average from those of all-electron PySCF, whose whole core relaxes, by 0.04 eV for Co (5%; 2 molecules; 0.17 eV in the final-state part alone), 0.05 eV for C (1%; 10 molecules; 0.03 eV in the final-state part alone), 0.03 eV for O (2%; 8 molecules; 0.05 eV in the final-state part alone) and 0.04 eV for N (1%; 8 molecules; 0.02 eV in the final-state part alone). A line also depends on its structure: bonds 0.02 Å shorter moved one molecule's Hf 4f by 0.22 eV.", "second_code": "PySCF repeated the shifts on the same structures, also with a spherical hole that has no spin, but always in the line's own shell, and with the whole core relaxed. Its r²SCAN has all electrons, scalar relativity (X2C), and Dyall's triple-zeta basis, with its core functions on the hole's atom. That missed 84 of our check's measured shifts by 0.14 eV on average, or 7%, where VASP's r²SCAN missed them by 0.13.", "lines": [{"line": "Co 2p3/2", "atom": "Co1", "which_is": "Co bonded to N and 3 C", "atoms_like_it_with_itself": 1, "bond_lengths_ang": {"N": [1.64], "C": [1.78, 1.78, 1.78]}, "binding_energy_eV": {"r²SCAN": 787.76, "HSE06": 787.56, "RPBE": 787.58, "PBEsol": 787.69}, "shifts": [{"from": "free CoCp(CO)2's Co bonded to 7 C", "eV": {"r²SCAN": 1.29, "HSE06": 1.09, "RPBE": 1.24, "PBEsol": 1.26}, "initial-state_part_in_r²SCAN_eV": 1.53, "final-state_part_in_r²SCAN_eV": -0.24}], "that_shift_in_PySCF": {"eV": {"r²SCAN": 1.24}}, "in_r²SCAN": {"bader_charge_without_and_with_the_hole_e": [0.66, 0.54]}}, {"line": "C 1s", "atom": "C2", "which_is": "C bonded to O and Co", "atoms_like_it_with_itself": 3, "bond_lengths_ang": {"O": [1.14], "Co": [1.78]}, "binding_energy_eV": {"r²SCAN": 293.87, "HSE06": 294.28, "RPBE": 293.51, "PBEsol": 293.85}, "shifts": [{"from": "free CH4's C bonded to 4 H", "eV": {"r²SCAN": 3.03, "HSE06": 3.44, "RPBE": 2.67, "PBEsol": 3.01}, "initial-state_part_in_r²SCAN_eV": 4.18, "final-state_part_in_r²SCAN_eV": -1.15}], "that_shift_in_PySCF": {"eV": {"r²SCAN": 3.0}}, "in_r²SCAN": {"bader_charge_without_and_with_the_hole_e": [1.0, 0.47]}}, {"line": "O 1s", "atom": "O3", "which_is": "O bonded to C", "atoms_like_it_with_itself": 3, "bond_lengths_ang": {"C": [1.14]}, "binding_energy_eV": {"r²SCAN": 540.08, "HSE06": 540.13, "RPBE": 539.86, "PBEsol": 540.09}, "shifts": [{"from": "free H2O's O bonded to 2 H", "eV": {"r²SCAN": 0.18, "HSE06": 0.23, "RPBE": -0.04, "PBEsol": 0.18}, "initial-state_part_in_r²SCAN_eV": 2.45, "final-state_part_in_r²SCAN_eV": -2.27}], "that_shift_in_PySCF": {"eV": {"r²SCAN": 0.16}}, "in_r²SCAN": {"bader_charge_without_and_with_the_hole_e": [-1.14, -0.66]}}, {"line": "N 1s", "atom": "N4", "which_is": "N bonded to O and Co", "atoms_like_it_with_itself": 1, "bond_lengths_ang": {"O": [1.15], "Co": [1.64]}, "binding_energy_eV": {"r²SCAN": 408.51, "HSE06": 408.67, "RPBE": 408.24, "PBEsol": 408.57}, "shifts": [{"from": "free NH3's N bonded to 3 H", "eV": {"r²SCAN": 2.99, "HSE06": 3.15, "RPBE": 2.72, "PBEsol": 3.05}, "initial-state_part_in_r²SCAN_eV": 5.53, "final-state_part_in_r²SCAN_eV": -2.54}], "that_shift_in_PySCF": {"eV": {"r²SCAN": 2.96}}, "in_r²SCAN": {"bader_charge_without_and_with_the_hole_e": [0.24, -0.24]}}, {"line": "O 1s", "atom": "O5", "which_is": "O bonded to N", "atoms_like_it_with_itself": 1, "bond_lengths_ang": {"N": [1.15]}, "binding_energy_eV": {"r²SCAN": 540.25, "HSE06": 539.96, "RPBE": 540.12, "PBEsol": 540.39}, "shifts": [{"from": "free H2O's O bonded to 2 H", "eV": {"r²SCAN": 0.35, "HSE06": 0.06, "RPBE": 0.22, "PBEsol": 0.49}, "initial-state_part_in_r²SCAN_eV": 3.46, "final-state_part_in_r²SCAN_eV": -3.11}], "that_shift_in_PySCF": {"eV": {"r²SCAN": 0.3}}, "in_r²SCAN": {"bader_charge_without_and_with_the_hole_e": [-0.48, -0.38]}}], "agreement_of_the_functionals": {"shifts_whose_sign_they_agree_on": 3, "shifts_whose_sign_they_disagree_on": 0, "other_shifts_within_0.1_eV_of_zero_in_one_or_more": 2, "their_mean_span": "0.42 eV, or 27% of the shifts' mean size"}, "structure": {"about": "In Å. The atoms with lines are numbered.", "atoms": ["Co1 0.00 0.00 0.00", "C2 0.42 0.77 1.55", "O3 0.70 1.24 2.55", "N4 0.89 -1.31 -0.41", "O5 1.51 -2.24 -0.69", "C -1.75 -0.27 0.16", "O -2.87 -0.47 0.26", "C 0.07 1.37 -1.13", "O 0.13 2.24 -1.87"]}, "run_times": ["a molecule's ground state and core hole in PySCF, in r²SCAN, 5 runs (9 atoms): 260 to 372 s each on 16 vCPUs (AMD EPYC, Intel Xeon)."]}